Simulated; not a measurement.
{"formula": "ZrTiCu2", "space_group": "P4/mmm", "property": "electric field gradients and quadrupole couplings", "method": {"name": "r²SCAN", "program": "dft", "known_error": "In our tests on 74 crystals, none a known magnet or with a U, 83 quadrupole couplings lay typically 10% from the measured ones, but small ones can be far off, and in four salts with nearly degenerate d orbitals Fe's Mössbauer splittings were mostly 1.6 to 3 times too large."}, "notes": ["The gradients are for atoms at rest. Vzz is the tensor's principal value of largest size. A coupling is the size of eQVzz/h, for the isotope's tabulated quadrupole moment Q (Stone, IAEA, INDC(NDS)-0833, 2021).", "The gradients are those of the magnetic state, whose order, uneven filling of the orbitals or slight distortion can give a site a gradient or an asymmetry that the structure's symmetry forbids. Where it makes a site's atoms differ, the largest is given. An NQR line leaves out the hyperfine field of that order, which would split it.", "The remaining notes are on the crystal's structure and ground state.", "r²SCAN can give a metal moments that are too large, or that the real one lacks, and can choose the wrong order."], "caution": "Some of these results are doubtful; see the notes after them.", "values": {"sites": {"Zr": {"Vzz_1e21_V_per_m2": -3.57, "asymmetry": 0.0, "isotope": "91Zr", "quadrupole_coupling_size_MHz": 15.2, "highest_NQR_line_MHz": 4.56}, "Ti": {"Vzz_1e21_V_per_m2": 1.68, "asymmetry": 0.0, "isotope": "49Ti", "quadrupole_coupling_size_MHz": 10.0, "highest_NQR_line_MHz": 2.15}, "Cu": {"Vzz_1e21_V_per_m2": -1.66, "asymmetry": 0.0, "Vzz_axis": "along c (towards a neighbouring Cu)", "isotope": "63Cu", "quadrupole_coupling_size_MHz": 8.84, "highest_NQR_line_MHz": 4.42}}}, "structure": {"cell": {"a": 3.132, "c": 6.447}, "sites": [["Zr", "1a", 0, 0, 0], ["Ti", "1b", 0, 0, 0.5], ["Cu", "2h", 0.5, 0.5, 0.2851]], "relaxed_in": "r²SCAN", "starting_structure": "a calculated one from the Alexandria database"}, "ground_state": {"method": "r²SCAN", "program": "dft", "energy_above_hull_meV_per_atom": 56, "magnetic_order": "ferromagnetic"}, "notes_on_the_results": {"notes": ["By Löwdin's projections, Cu's d orbitals hold 9.65 electrons, and dxy + dx²−y² − (dxz + dyz)/2 − dz² is +0.01, with z along the axis of Vzz. These counts move charge from anions to cations, so they compare only between sites with like neighbours, and to about 0.03 electron. A positive imbalance makes Vzz more positive, but uneven p orbitals, which aren't counted, often outweigh it.", "At Zr and Ti, a coarser mesh of k-points may change the gradient by up to a quarter, or by 0.04 × 10²¹ V/m² where it is small."]}, "run_times": {"this_property": ["r²SCAN single point with electric field gradients, 2 runs (4 atoms, spin-polarised): 27 s (6,084 k-points) and 75 s (15,000 k-points) on 16 vCPUs (Intel Xeon).", "r²SCAN single point (4 atoms, 3,456 k-points, spin-polarised): 1.8 min on 4 vCPUs (Intel Xeon).", "Together these used 34 vCPU-minutes."]}}